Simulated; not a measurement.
{"formula": "Sc4NiPt2Ag", "space_group": "R-3m", "property": "electric field gradients and quadrupole couplings", "method": {"name": "r²SCAN", "program": "dft", "known_error": "In our tests on 74 crystals, 83 quadrupole couplings of various elements lay typically 10% from the measured ones, and within 25% four times in five, though small ones can be far off."}, "notes": ["Spin–orbit coupling is left out, which can move the gradients at and beside Pt. In our tests it moved some heavy elements' by next to nothing, and Bi's in Bi₂Se₃ by over half."], "caution": "Some of these results are doubtful; see the notes after them.", "structure": {"cell": {"a": 4.639, "c": 22.763}, "sites": [["Sc", "6c", 0, 0, 0.1202], ["Sc", "6c", 0, 0, 0.3712], ["Ni", "3a", 0, 0, 0], ["Pt", "6c", 0, 0, 0.2502], ["Ag", "3b", 0, 0, 0.5]], "relaxed_in": "r²SCAN", "starting_structure": "a calculated one from the Alexandria database"}, "values": {"sites": null}, "ground_state": {"method": "r²SCAN", "program": "dft", "energy_above_hull_meV_per_atom": 8, "magnetic_order": "none"}, "notes_on_the_results": {"notes": ["The gradients are for atoms at rest. Vzz is the tensor's principal value of largest size, in 10²¹ V/m², and η its asymmetry. A site's number counts its element's sites in the structure's order. None is given as a value, since a gradient at Pt didn't settle.", "The gradient at Pt didn't settle, since its Vzz of about −0.23 changes by 0.06 on a coarser mesh of k-points.", "Vzz at other sites: Sc1 +0.08, Sc2 +0.04, Ni +0.99, Ag −1.26.", "At another element's site that isn't called unsure, a coarser mesh of k-points may change the gradient by up to a quarter, or by 0.04 × 10²¹ V/m² where it is small."]}, "run_times": {"this_property": ["r²SCAN single point with electric field gradients (8 atoms, 2,916 k-points, 800 eV cutoff): 40 s on 16 vCPUs (AMD EPYC).", "r²SCAN single point with electric field gradients (8 atoms, 1,372 k-points, 800 eV cutoff): 75 s on 4 vCPUs (AMD EPYC).", "Together these used 16 vCPU-minutes."]}}